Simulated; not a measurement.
{"formula": "LaCu2CmO4", "space_group": "P-3m1", "property": "magnetic ground state among collinear orders", "method": {"name": "r²SCAN", "program": "dft", "known_error": "On compounds of Ce, Yb and the actinides in our tests, it told rightly whether a magnet has a net moment or is an antiferromagnet in 29 of 41, and gave moments to 30 of 43 that have no magnetic order."}, "notes": ["The moments are spins alone, and a site's is that within a sphere whose radius is about 0.4 of its atom's shortest bond.", "The values with spin–orbit coupling rest on a further run, with no atom moved and the spins started along c. All the others leave it out.", "Nearly all the compounds of Cm from which the hull is built are copies of like elements' compounds, so a missing competing phase is likelier than usual.", "r²SCAN binds monovalent Cu in oxides too weakly against divalent Cu and the metal, by about 0.1 eV for each Cu atom in our test against measurement. So it makes Cu₂O unstable against CuO and Cu, though the real one is stable.", "The gap in r²SCAN is typically 20 to 30% too narrow, by our tests.", "With spin–orbit coupling a gap in r²SCAN is usually too narrow, so it needn't be nearer the real one than the gap without."], "caution": "Some of these results are doubtful; see the notes after them.", "values": {"magnetic_order": "antiferromagnetic", "kind_of_order_is_decided_in_this_method": true, "net_moment_μB_per_formula_unit": 0.0, "site_moments_μB": {"Cm": [6.44, -6.44]}, "with_spin_orbit": {"sizes_of_spin_moments_μB": {"Cm": 6.26}}, "without_it_on_the_same_k_points": {"sizes_of_spin_moments_μB": {"Cm": 6.44}}, "list_of_orders": [{"order": "the ground state's order (spins opposed in 2/3 of the Cm–Cm pairs at 3.78 Å, 1/3 at 6.55 Å and all at 11.30 Å)", "energy_meV_per_magnetic_atom": -16.5}, {"order": "spins opposed in 2/3 of the Cm–Cm pairs at 3.78 Å, 2/3 at 6.55 Å and all at 11.30 Å", "energy_meV_per_magnetic_atom": -16.3}, {"order": "spins opposed in 2/3 of the Cm–Cm pairs at 3.78 Å, 2/3 at 6.55 Å and none at 11.30 Å", "energy_meV_per_magnetic_atom": -16.2}, {"order": "spins opposed in none of the Cm–Cm pairs at 3.78 Å, none at 6.55 Å and all at 11.30 Å", "energy_meV_per_magnetic_atom": 0.0}, {"order": "parallel spins", "energy_meV_per_magnetic_atom": 0}]}, "structure": {"cell": {"a": 3.78, "c": 11.299}, "sites": [["La", "1a", 0, 0, 0], ["Cu", "2d", "1/3", "2/3", 0.2529], ["Cm", "1b", 0, 0, 0.5], ["O", "2d", "1/3", "2/3", 0.0938], ["O", "2d", "1/3", "2/3", 0.4119]], "relaxed_in": "r²SCAN", "starting_structure": "a guess, made by putting other elements into another crystal's structure, with its cell estimated from like compounds, by learned potentials and a fit to DFT's volumes"}, "ground_state": {"method": "r²SCAN", "program": "dft", "energy_above_hull_meV_per_atom": 39}, "notes_on_the_results": {"notes": ["By their coarse meshes of k-points, the list's energies can be several meV off.", "Spins are opposed in 2/3 of the Cm–Cm pairs at 3.78 Å.", "This is the lowest state found from five collinear starts. The list's distances and energies, per Cm, are from rougher runs with fewer k-points, on the structure relaxed from parallel spins. With the full k-points, and relaxed only where that promised a gain, this state lies 16.5 meV per Cm below parallel spins. Relaxing this order promised next to no gain, so its structure is the one to which the parallel start relaxed.", "By our own fit to the orders' energies, the Cm–Cm pairs at 3.78 Å favour opposed spins, yet this order has 1/3 of them parallel. So a non-collinear order, which this search leaves out, may be lower.", "The ground state's band edges weren't searched for again with spin–orbit coupling, so its gap with that may be too wide."]}}